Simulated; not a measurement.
{"series": "Scattering at the faces of W (bcc), with half of a further layer, on random sites", "what_changes": "the face", "about": "These values are gathered from the members' own records, and the series may have further members that aren't given here. A pair of members is compared in the methods that have both. The methods disagree on it if two put it in opposite orders, each by more than any stated margin, and it's otherwise too close to tell if one is within that margin. Signs are counted likewise. A percentage is null where the mean size is within the margin. Agreement between methods doesn't show that they're right.", "quantities": [{"quantity": "drift_lost", "methods_and_checks": ["Plane-wave PAW DFT in the DFT code gave the probabilities with which the face reflects each Bloch state at the Fermi level of a half-infinite crystal into each other one. Boltzmann's equation then gave what that costs a current along the face, with the crystal's own band velocities and one mean free path for all states. Nothing is fitted. Structures were relaxed in r²SCAN (with rVV10 under a sheet), in cells about 1 nm wide, but for steps and ordered layers. A learned potential first relaxed any defects and roughness, and annealed or melted any cover that was laid at random, which may have ordered. All methods share those structures. Faces and their endings were chosen by their geometry, and not by their energies. drift_lost is 0 for a face that keeps every electron's velocity along it, and 1 for a diffuse one, and it passes 1 where electrons are turned back. One minus it is the specularity that gives a thick film the same resistivity under Fuchs' boundary condition on this crystal's own Fermi surface. That isn't the one that the free-electron formula would fit, nor the share that keeps its wavevector. The added resistivity times the thickness is for one such face on a film that is much thicker than the mean free path, and doesn't depend on that path. Both are means over the current's directions in the face, unless one is named. A point defect's cross-section is the rise in drift_lost over the flat bare face's, times the area for each defect. The atoms are frozen. Left out are roughness on scales beyond the cell, any conduction by surface states or by a covering layer itself, collisions while an electron lingers at the face, and a thin film's own quantised bands. This method missed its lab check. The main method differed from 14 measured rises in resistivity of thin single-crystal films, of 6 elemental metals, by a factor of 1.8 on average (all too low), with a guessed roughness or cover and the other face diffuse. In the one magnet it was over fourfold too low. It differed from 12 measured effects of covering or roughening a face by a factor of 2.0 on average, and on differences between one metal's covers did hardly better than predicting none. Nearly all of those measurements are from one laboratory. No compound has a firm check. Earlier calculations of scattering at faces missed too. For adsorbates in eight small cells, a cutoff of 570 eV, a thicker slab and a denser self-consistent mesh each moved drift_lost by at most 1.5%, four times the summed k-points by at most 3% (but one bare face's by 7%), and a deeper and finer relaxation by at most 6%. Cells 1.5 times as wide moved it by at most 3% for four rough faces and by +13% for an oxidised one, and raised four lone adsorbates' cross-sections by 0 to 23%. A smearing of 0.2 eV can itself change a face's reflections. Quantum wave packets, in tight-binding models fitted to DFT, were run on wide unrelaxed films 4 to 10 nm thick, with a lifetime of 15 fs. Their rise over the bulk's resistivity was the following multiple of this model's for the same finite film: 1.07 to 1.4 for rough Cu(111) and Cu(100), 1.4 to 1.6 for rough Rh(111), 1.6 to 2.4 for rough Mo(100), 0.8 to 0.9 for flat Cu(111), 1.2 to 1.3 for flat Rh(111), and 1.6 to 1.9 for flat Mo(100). On flat Cu(100) they gave a rise of 2 to 4%, where this model gives under 0.5%."], "members": [{"member": "W(110)", "note": "A whole layer of the conductor is 2.24 Å thick.", "r²SCAN": 0.686, "PBEsol": 0.725, "LAK": 0.651, "PBEsol+SOC": 0.712}, {"member": "W(100)", "note": "A whole layer of the conductor is 1.58 Å thick. In this cell the flat bare face is reconstructed, with its outermost atoms 0.27 Å rms off the crystal's period. It may differ in another cell or when warm.", "r²SCAN": 0.812, "PBEsol": 0.815, "LAK": 0.841, "PBEsol+SOC": 0.762}], "agreement": {"margin": 0.02, "all methods": {"on_each_member's_sign": {"agree": 2, "disagree": 0}, "on_each_pair's_order": {"agree": 1, "disagree": 0}}, "PBEsol against r²SCAN": {"on_each_member's_sign": {"agree": 2, "disagree": 0}, "on_each_pair's_order": {"agree": 1, "disagree": 0}, "mean_difference": 0.021, "mean_absolute_difference_as_percent_of_the_mean_size": 2.8, "mean_absolute_difference_in_changes_between_members_as_percent_of_their_mean_size": 28.6}, "LAK against r²SCAN": {"on_each_member's_sign": {"agree": 2, "disagree": 0}, "on_each_pair's_order": {"agree": 1, "disagree": 0}, "mean_difference": -0.003, "mean_absolute_difference_as_percent_of_the_mean_size": 4.3, "mean_absolute_difference_in_changes_between_members_as_percent_of_their_mean_size": 50.8}, "PBEsol+SOC against r²SCAN": {"on_each_member's_sign": {"agree": 2, "disagree": 0}, "on_each_pair's_order": {"agree": 1, "disagree": 0}, "mean_difference": -0.012, "mean_absolute_difference_as_percent_of_the_mean_size": 5.1, "mean_absolute_difference_in_changes_between_members_as_percent_of_their_mean_size": 60.3}}}, {"quantity": "one face's added resistivity times the film's thickness, in µΩ cm nm", "methods_and_checks": ["Plane-wave PAW DFT in the DFT code gave the probabilities with which the face reflects each Bloch state at the Fermi level of a half-infinite crystal into each other one. Boltzmann's equation then gave what that costs a current along the face, with the crystal's own band velocities and one mean free path for all states. Nothing is fitted. Structures were relaxed in r²SCAN (with rVV10 under a sheet), in cells about 1 nm wide, but for steps and ordered layers. A learned potential first relaxed any defects and roughness, and annealed or melted any cover that was laid at random, which may have ordered. All methods share those structures. Faces and their endings were chosen by their geometry, and not by their energies. drift_lost is 0 for a face that keeps every electron's velocity along it, and 1 for a diffuse one, and it passes 1 where electrons are turned back. One minus it is the specularity that gives a thick film the same resistivity under Fuchs' boundary condition on this crystal's own Fermi surface. That isn't the one that the free-electron formula would fit, nor the share that keeps its wavevector. The added resistivity times the thickness is for one such face on a film that is much thicker than the mean free path, and doesn't depend on that path. Both are means over the current's directions in the face, unless one is named. A point defect's cross-section is the rise in drift_lost over the flat bare face's, times the area for each defect. The atoms are frozen. Left out are roughness on scales beyond the cell, any conduction by surface states or by a covering layer itself, collisions while an electron lingers at the face, and a thin film's own quantised bands. This method missed its lab check. The main method differed from 14 measured rises in resistivity of thin single-crystal films, of 6 elemental metals, by a factor of 1.8 on average (all too low), with a guessed roughness or cover and the other face diffuse. In the one magnet it was over fourfold too low. It differed from 12 measured effects of covering or roughening a face by a factor of 2.0 on average, and on differences between one metal's covers did hardly better than predicting none. Nearly all of those measurements are from one laboratory. No compound has a firm check. Earlier calculations of scattering at faces missed too. For adsorbates in eight small cells, a cutoff of 570 eV, a thicker slab and a denser self-consistent mesh each moved drift_lost by at most 1.5%, four times the summed k-points by at most 3% (but one bare face's by 7%), and a deeper and finer relaxation by at most 6%. Cells 1.5 times as wide moved it by at most 3% for four rough faces and by +13% for an oxidised one, and raised four lone adsorbates' cross-sections by 0 to 23%. A smearing of 0.2 eV can itself change a face's reflections. Quantum wave packets, in tight-binding models fitted to DFT, were run on wide unrelaxed films 4 to 10 nm thick, with a lifetime of 15 fs. Their rise over the bulk's resistivity was the following multiple of this model's for the same finite film: 1.07 to 1.4 for rough Cu(111) and Cu(100), 1.4 to 1.6 for rough Rh(111), 1.6 to 2.4 for rough Mo(100), 0.8 to 0.9 for flat Cu(111), 1.2 to 1.3 for flat Rh(111), and 1.6 to 1.9 for flat Mo(100). On flat Cu(100) they gave a rise of 2 to 4%, where this model gives under 0.5%."], "members": [{"member": "W(110)", "note": "A whole layer of the conductor is 2.24 Å thick.", "r²SCAN": 9.98, "PBEsol": 9.73, "LAK": 10.63, "PBEsol+SOC": 11.22}, {"member": "W(100)", "note": "A whole layer of the conductor is 1.58 Å thick. In this cell the flat bare face is reconstructed, with its outermost atoms 0.27 Å rms off the crystal's period. It may differ in another cell or when warm.", "r²SCAN": 15.79, "PBEsol": 14.11, "LAK": 19.28, "PBEsol+SOC": 15.41}], "agreement": {"margin": 0.3, "all methods": {"on_each_member's_sign": {"agree": 2, "disagree": 0}, "on_each_pair's_order": {"agree": 1, "disagree": 0}}, "PBEsol against r²SCAN": {"on_each_member's_sign": {"agree": 2, "disagree": 0}, "on_each_pair's_order": {"agree": 1, "disagree": 0}, "mean_difference": -0.965, "mean_absolute_difference_as_percent_of_the_mean_size": 7.5, "mean_absolute_difference_in_changes_between_members_as_percent_of_their_mean_size": 24.6}, "LAK against r²SCAN": {"on_each_member's_sign": {"agree": 2, "disagree": 0}, "on_each_pair's_order": {"agree": 1, "disagree": 0}, "mean_difference": 2.07, "mean_absolute_difference_as_percent_of_the_mean_size": 16.1, "mean_absolute_difference_in_changes_between_members_as_percent_of_their_mean_size": 48.9}, "PBEsol+SOC against r²SCAN": {"on_each_member's_sign": {"agree": 2, "disagree": 0}, "on_each_pair's_order": {"agree": 1, "disagree": 0}, "mean_difference": 0.43, "mean_absolute_difference_as_percent_of_the_mean_size": 6.3, "mean_absolute_difference_in_changes_between_members_as_percent_of_their_mean_size": 27.9}}}]}